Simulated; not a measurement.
{"formula": "Y4Sb2PS", "space_group": "P2/m", "property": "electric field gradients and quadrupole couplings", "method": {"name": "r²SCAN+rVV10", "program": "dft", "known_error": "In our tests on 74 crystals, 83 quadrupole couplings of various elements lay typically 10% from the measured ones, and within 25% four times in five, though small ones can be far off."}, "notes": ["The gradients are for atoms at rest. Vzz is the tensor's principal value of largest size. A coupling is the size of eQVzz/h, for the isotope's tabulated quadrupole moment Q (Stone, IAEA, INDC(NDS)-0833, 2021). A site's number counts its element's sites in the structure's order.", "Spin–orbit coupling is left out, which can move the gradients at and beside Sb. In our tests it moved some heavy elements' by next to nothing, and Bi's in Bi₂Se₃ by over half."], "caution": "Some of these results are doubtful; see the notes after them.", "structure": {"cell": {"a": 7.187, "b": 4.148, "c": 7.249, "beta": 109.2}, "sites": [["Y", "2m", 0.2391, 0, 0.728], ["Y", "2n", 0.2527, 0.5, 0.2698], ["Sb", "1a", 0, 0, 0], ["Sb", "1e", 0.5, 0.5, 0], ["P", "1f", 0, 0.5, 0.5], ["S", "1g", 0.5, 0, 0.5]], "relaxed_in": "r²SCAN+rVV10", "starting_structure": "a calculated one from the Alexandria database"}, "values": {"sites": {"Y1": {"Vzz_1e21_V_per_m2": 3.15, "asymmetry": 0.09}, "Y2": {"Vzz_1e21_V_per_m2": -3.41, "asymmetry": 0.22}, "Sb1": {"Vzz_1e21_V_per_m2": 2.07, "asymmetry": 0.32, "Vzz_axis": "at 44° to its shortest bond (to Y)", "isotope": "121Sb", "quadrupole_coupling_size_MHz": 27.2, "highest_NQR_line_MHz": 7.99}, "Sb2": {"Vzz_1e21_V_per_m2": 2.78, "asymmetry": 0.1, "Vzz_axis": "at 38° to its shortest bond (to Y)", "isotope": "121Sb", "quadrupole_coupling_size_MHz": 36.5, "highest_NQR_line_MHz": 10.9}, "P": {"Vzz_1e21_V_per_m2": -0.86, "asymmetry": 0.69}, "S": {"Vzz_1e21_V_per_m2": -1.42, "asymmetry": 0.58, "isotope": "33S", "quadrupole_coupling_size_MHz": 2.39, "highest_NQR_line_MHz": 1.26}}}, "ground_state": {"method": "r²SCAN+rVV10", "program": "dft", "energy_above_hull_meV_per_atom": 56, "magnetic_order": "none"}, "notes_on_the_results": {"notes": ["By Löwdin's projections, Sb1's p orbital along the axis of Vzz holds 1.32 electrons, and the two across it 1.32 each on average; Sb2's p orbital along the axis of Vzz holds 1.34 electrons, and the two across it 1.33 each on average. These counts move charge from anions to cations, so they compare only between sites with like neighbours, and to about 0.03 electron. In our tests an imbalance of under 0.2 electron followed the gradient poorly.", "At Y1, Y2, P and S, a coarser mesh of k-points may change the gradient by up to a quarter, or by 0.04 × 10²¹ V/m² where it is small."]}, "run_times": {"this_property": ["r²SCAN+rVV10 single point with electric field gradients, 2 runs (8 atoms): 17 s (972 k-points) and 29 s (1,920 k-points) on 16 vCPUs (AMD EPYC).", "r²SCAN+rVV10 single point (8 atoms, 420 k-points): 14 s on 16 vCPUs (AMD EPYC).", "Together these used 16 vCPU-minutes."]}}